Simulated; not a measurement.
{"formula": "Ca3Pd2In9", "space_group": "Immm", "property": "plasma frequency and Fermi velocity", "method": {"name": "r²SCAN", "program": "The DFT code and BoltzTraP2 26.3.1", "known_error": "In our tests on 28 metals, its plasma frequencies missed the measured ones by 13% in the median and were mostly too high, most of all in the magnets Fe and FeSn, at 1.7 and 2.6 times the measured."}, "notes": ["BoltzTraP2 interpolated the bands from 2106 irreducible k-points. The sums over the Fermi surface are at 300 K, without spin–orbit coupling. The plasma frequency is Drude's, unscreened. All electrons are taken to have one mean free path λ, which isn't calculated. Correlations that make electrons heavier are left out."], "structure": {"cell": {"a": 4.645, "b": 10.854, "c": 13.244}, "sites": [["Ca", "2a", 0, 0, 0], ["Ca", "4i", 0, 0, 0.3036], ["Pd", "4h", 0, 0.1746, 0.5], ["In", "2d", 0.5, 0, 0.5], ["In", "8l", 0, 0.2859, 0.1336], ["In", "8l", 0, 0.367, 0.3524]], "relaxed_in": "r²SCAN", "starting_structure": "a calculated one from the Alexandria database"}, "values": {"plasma_frequency_eV": 3.89, "rms_fermi_velocity_1e5_m_per_s": 7.0, "resistivity_times_mean_free_path_1e-16_ohm_m2": 23.7, "lowest_plasma_frequency_eV": 3.41, "highest_plasma_frequency_eV": 4.17, "resistivity_times_mean_free_path_along_best_axis_1e-16_ohm_m2": 20.7, "resistivity_times_mean_free_path_along_worst_axis_1e-16_ohm_m2": 31.3}, "ground_state": {"method": "r²SCAN", "program": "dft", "energy_above_hull_meV_per_atom": 51, "magnetic_order": "none"}, "notes_on_the_results": {"notes": ["The plasma frequency is 4.17 eV along a, 4.06 along c and 3.41 along b, with a root mean square of 3.89. On their own k-mesh, these sums have 0.28 states per eV and atom at the Fermi level.", "The resistivity times λ is 20.7 × 10⁻¹⁶ Ω m² along a, 21.6 along c and 31.3 along b, with a harmonic mean of 23.7."]}, "run_times": {"this_property": ["r²SCAN single point with band energies, 10 runs (14 atoms, 135 k-points): from 16 s (bands at 54 k-points) to 1.9 min (bands at 1,053 k-points) on 16 vCPUs, summing to 9.0 min.", "BoltzTraP2, band interpolation and Boltzmann transport, 5 runs (14 atoms): from 3 s (6 bands, 54 irreducible k-points) to 23 s (7 bands, 2,106 irreducible k-points) on 4 vCPUs (Intel Xeon), summing to 44 s.", "Together these used 2.5 vCPU-hours."]}}